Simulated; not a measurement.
{"fragment": "Ni(NO)", "formula": "NiNO", "face": "NiSi(111)", "about": "Part of a network of reactions for the thermal atomic layer deposition of NiSi on itself. The slab was cut from the crystal at rev-vdW-DF2's lattice (a = 5.156, b = 3.364, c = 5.600 Å), and is 8.2 Å thick, with its lowest 57% of atoms held and Ni and Si outermost. In rev-vdW-DF2 it had the lowest surface energy, by only 1 to 3%, of 39 endings of 9 low-index faces that aren't polar, each in its smallest cell, at chemical potentials midway between those of the film's equilibria with its two neighbouring solids. In rev-vdW-DF2's tests of this slab with Cl, CO and an adatom, a finer k-mesh than the energies' moved an energy of adsorption by up to 0.01 eV (0.8%), a wider cell (where the site was the same) by 0.009 eV (0.7%), and more held layers by 0.03 eV (2.3%), where the percentages are of those energies' mean size.", "method": "Plane-wave PAW DFT. rev-vdW-DF2 made the structures and vibrations, from starts that learned potentials proposed, and r²SCAN+rVV10, optB88-vdW and RPBE are single points on those structures. optB88-vdW is close kin to rev-vdW-DF2, so their agreement shows little, and RPBE has no dispersion, so it binds large fragments too weakly. A star marks what is adsorbed. Each fragment is alone in its cell on a clean face, where a film that grows is crowded and rough. Energies are electronic, with no zero-point energy unless they say so. The slab is Ni42Si48, with its lowest 51 atoms held, in a cell of 1.16 nm² by 25 Å, with a dipole correction. Its k-mesh is 2×2 shifted for structures and 3×3 shifted for energies, which are extrapolated from a Gaussian smearing of 0.2 eV. Each energy had a search for lower electronic states. rev-vdW-DF2's also tested for a magnet, and the other methods have spin only where it found one. Free molecules and solids were relaxed in rev-vdW-DF2 too, in cells and meshes of their own, and each method has one cutoff for them and the slab. Atoms count as bonded within 1.22 times the sum of their covalent radii plus 0.1 Å, and hollows of different stacking aren't told apart. Wavenumbers are with the slab held still, so by the reduced mass the stretch of a bond to one of its atoms is too low, by up to about half where that atom is much the lighter.", "search": "The learned potential PET-MAD relaxed 112 starts, which were made by docking it at random sites. It then tried 64 changes to the lowest. Another learned potential relaxed 144 more starts. DFT relaxed 5 of the proposed structures.", "known_errors": ["Against 9 binding energies of H, O and small molecules on Ru, Rh and Ir, derived from measurements, the mean absolute error was 0.33 eV (29% of the mean size) in rev-vdW-DF2, 0.49 (43%) in r²SCAN+rVV10, 0.33 (29%) in optB88-vdW and 0.29 (25%) in RPBE. In rev-vdW-DF2, all of them were too strong. RPBE's error is mostly that of NH₃ and two alkanes, which it binds too weakly or not at all. In rev-vdW-DF2, 7 differences between them of over 0.2 eV (0.61 on average) were 25% off, and 100% had the right sign. So rev-vdW-DF2 missed our pass mark (0.2 eV and 25%, with differences under 50% off and 85% right in sign). Trends between faces are barely tested. No measured case had a halogen, a precursor or a large ligand, or was on Mo or a compound.", "In all 26 whole reactions that were checked against tabulated enthalpies (of metal halides, carbonyls and RuO₄), all four methods put the way from the gaseous precursor to the film too far uphill, by a mean 1.6 to 1.9 eV a molecule (47% to 57% of the mean size). Their spread doesn't show this error, and how it's shared among the steps is unknown.", "A random 75 early fragments were searched again, about three times as hard and from another seed. In rev-vdW-DF2 that found a state over 0.1 eV lower (3% of a mean formation energy) in 6 of them, by at most 0.8 eV. The larger ones among them had had about 50 to 65 starts on PET-MAD, where later ones have 112."], "first_starts_that_became_something_else_on_PET-MAD": {"NiN* + O*": 5, "Ni* + NO*": 2}, "formation_energy_eV": {"reaction": "Ni(solid) + NH3(g) + H2O(g) → Ni(NO)* + 2.5 H2(g)", "rev-vdW-DF2": 1.6, "r²SCAN+rVV10": 1.85, "optB88-vdW": 1.56, "RPBE": 1.79, "range": "0.29 eV, 17% of their mean size (0.29 eV without RPBE)", "signs": "agree"}, "in_rev-vdW-DF2": {"bonded": "Ni to 2 Ni and 3 Si", "bonds_to_the_slab_Å": {"Ni1–Si(s)": [2.28, 2.32, 2.33], "Ni1–Ni(s)": [2.55, 2.7]}, "own_bonds_Å": {"Ni1–N2": 1.68, "N2–O3": 1.17}, "bader_charge_e": -0.23, "bader_charges_e": {"Ni1": 0.02, "N2": 0.1, "O3": -0.35}, "work_function_eV": {"clean": 4.92, "with_it": 4.92}, "d_band_centre_of_the_bonded_atoms_when_clean_eV": -2.1, "largest_move_of_a_slab_atom_Å": 0.19, "wavenumbers_cm-1": "33 41 138 182 187 288 333 558 1785", "poses_and_their_eV_above_it_on_the_structures_mesh": [["Ni to 2 Ni and 3 Si", 0.0], ["Ni to 3 Ni and 3 Si; N to 1 Si; O to 1 Si", 0.06], ["Ni to 1 Ni and 3 Si; N to 1 Si; O to 1 Si", 0.09], ["Ni to 2 Ni and 3 Si; N to 1 Si; O to 1 Si", 0.17]], "structure_Å": "Ni1 0.00 0.00 0.61; N2 -0.01 0.00 2.29; O3 -0.15 -0.30 3.41; Ni(s) 1.24 0.94 -1.41; Si(s) -0.79 1.80 -0.61; Si(s) -1.14 -1.80 -0.20; Ni(s) -2.55 0.15 -0.25; Si(s) 2.12 -0.79 0.03"}, "doubts": ["Some of these results are doubtful; see the notes after them."], "notes_on_the_results": {"doubts": ["In DFT 1 of its 5 starts didn't stay whole, and the lowest of those became Ni* + N* + O*, so this minimum may be a high and short-lived one, whose energy is no guide to how strongly the face binds it."]}, "run_times": ["a search for a fragment's poses with the learned potential PET-MAD (93 atoms): 583 s on 16 vCPUs (AMD EPYC).", "relaxations with a learned potential, and not DFT (93 atoms): 18 s on one shared H100.", "rev-vdW-DF2 relaxation of a slab, 6 runs (90 to 93 atoms): 40 to 394 s each on 16 vCPUs (AMD EPYC).", "rev-vdW-DF2 single point on a slab, with a search for lower electronic states, 4 runs (90 to 93 atoms): 27 to 388 s each on 16 vCPUs (AMD EPYC).", "r²SCAN+rVV10 single point on a slab, with a search for lower electronic states, 2 runs (90 to 93 atoms): 126 to 193 s each on 16 vCPUs (AMD EPYC).", "optB88-vdW single point on a slab, with a search for lower electronic states, 2 runs (90 to 93 atoms): 37 to 44 s each on 16 vCPUs (AMD EPYC).", "RPBE single point on a slab, with a search for lower electronic states, 2 runs (90 to 93 atoms): 29 to 41 s each on 16 vCPUs (AMD EPYC).", "rev-vdW-DF2 force constants of an adsorbate by finite differences in the DFT code (93 atoms): 300 s on 16 vCPUs (AMD EPYC)."]}